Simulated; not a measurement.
{"formula": "Cs6TaP4", "space_group": "P6_3mc", "property": "relaxed structure and formation energy", "method": {"name": "r²SCAN+rVV10", "program": "dft", "known_error": "On compounds with a large volume per atom in our tests, it missed measured formation enthalpies by 0.06 eV per atom and volumes by 1.7% on average. Its competing phases and elements may have used any of our builds. Put on one zero, their energies agreed within 0.13 meV per atom in nine of ten, but about one magnetic run in fifty ended in another state."}, "notes": ["A learned potential took the relaxation's first steps, and DFT finished it. No distortion of lower symmetry was looked for, except any that an order of spins or orbitals brings, so the crystal may be unstable against one.", "The values with spin–orbit coupling rest on a further run, with no atom moved and the spins started along c. All the others leave it out.", "The hull is built from a list of measured and predicted phases of these elements, in the same method. Most of those were relaxed by a learned potential and then loosely by DFT, which in a few left the potential's cell as it was.", "In our tests the cohesive energies of 22 transition metals missed by 0.4 eV per atom on average, and a compound carries its elements' errors in proportion.", "The states at the Fermi level are averaged over about 0.1 eV.", "A label such as Cs1 counts that element's sites, in the structure's order.", "The formation energy is relative to bcc Cs, bcc Ta and black P (measured enthalpies usually start from red P or else from white P, which lies higher).", "Our list of phases has no other structure of this formula, so none was compared."], "caution": "Some of these results are doubtful; see the notes after them.", "values": {"formation_energy_eV_per_atom": -0.592, "energy_above_hull_meV_per_atom": 24, "cohesive_energy_eV_per_atom": 3.06, "band_gap_eV": 0.0, "states_at_fermi_level_per_eV_per_atom": 0.67, "unenhanced_sommerfeld_coefficient_mJ_per_K2_per_mol_of_atoms": 1.57, "density_g_per_cm3": 4.18, "volume_Å3_per_atom": 39.77, "magnetic_order": "ferromagnetic", "kind_of_order_is_decided_in_this_method": false, "net_moment_μB_per_formula_unit": 0.91, "formation_energy_with_spin_orbit_eV_per_atom": -0.592, "band_gap_with_spin_orbit_eV": 0.0, "states_at_fermi_level_with_spin_orbit_per_eV_per_atom": 0.67, "dimensions_of_bonding": 3, "is_polar": true, "nearest_neighbours_Å": {"Ta–P": 2.38, "Cs–P": 3.51}, "neighbours": {"Cs1": "4 P (1 at 3.51, 1 at 3.53 and 2 at 3.64 Å) [CsP₄, with angles of 67, 102, 110 and 138°]", "Cs2": "6 P at 3.61 to 4.08 Å, 1 Ta at 3.89 Å and 6 Cs (2 at 4.03, 2 at 4.13 and 2 at 4.19 Å)", "Ta": "4 P (1 at 2.38 and 3 at 2.40 Å) [TaP₄ tetrahedron]", "P1": "1 Ta at 2.38 Å and 9 Cs (3 at 3.53, 3 at 3.74 and 3 at 4.08 Å)", "P2": "1 Ta at 2.40 Å and 7 Cs at 3.51 to 3.69 Å"}, "lowest_mixture_of_other_formulas": [{"formula": "Cs7TaP4", "space_group": "Pmn2_1", "share_of_atoms": 0.755, "formation_energy_eV_per_atom": -0.595, "structure_is_by_analogy": true}, {"formula": "Cs5P4", "space_group": "C2/m", "share_of_atoms": 0.189, "formation_energy_eV_per_atom": -0.573, "structure_is_from": "Alexandria"}, {"formula": "TaP", "space_group": "I4_1md", "share_of_atoms": 0.056, "formation_energy_eV_per_atom": -1.046, "structure_is_from": "the Materials Project"}], "energy_above_that_mixture_meV_per_atom": 24}, "structure": {"cell": {"a": 10.761, "c": 8.724}, "sites": [["Cs", "6c", 0.1441, 0.8559, 0], ["Cs", "6c", 0.4631, 0.5369, 0.3098], ["Ta", "2b", "1/3", "2/3", 0.7098], ["P", "2b", "1/3", "2/3", 0.9822], ["P", "6c", 0.211, 0.789, 0.6237]], "relaxed_in": "r²SCAN+rVV10", "before_relaxation": {"source": "a guess, made by putting other elements into another crystal's structure, and relaxing or resizing it with learned potentials", "space_group": "P6_3mc", "cell": {"a": 10.866, "c": 8.764}, "sites": [["Cs", "6c", 0.1463, 0.8537, 0], ["Cs", "6c", 0.4638, 0.5362, 0.3173], ["Ta", "2b", "1/3", "2/3", 0.713], ["P", "2b", "1/3", "2/3", 0.9882], ["P", "6c", 0.211, 0.789, 0.6254]]}}, "notes_on_the_results": {"notes": ["The relaxed crystal is itself among the listed phases, one built by analogy with a form of Cs₆NbP₄.", "The magnetic order is undecided, since a rougher run with opposed spins, which are slight within the atomic spheres, ended near or below parallel spins and wasn't followed up. DFT often gives a metal weak moments that the real one lacks, so this one's may not be real.", "Its Fermi level lies about 0.4 eV below a gap of about 0.8 eV, with 2 holes between them for every 22 atoms."]}, "run_times": {"relaxation_and_ground_state": ["The learned potential PET-MAD, first guess at the structure, which DFT may not use (22 atoms): 12 s on 4 vCPUs (AMD EPYC).", "r²SCAN+rVV10 single point, 11 runs: from 7 s (22 atoms, 4×4×4 k-mesh, light settings) to 2.5 min (22 atoms, 4×4×4 k-mesh, spin-polarised, light settings) on 16 vCPUs, summing to 9.2 min.", "r²SCAN+rVV10 relaxation, 3 runs (22 atoms): from 37 s (150 k-points, 4 steps) to 60 s (80 k-points, spin-polarised, 7 steps) on 16 vCPUs, summing to 2.5 min.", "r²SCAN+rVV10 single point with band energies, 2 runs (22 atoms, 150 k-points, spin-polarised): 95 s (bands at 3 k-points) and 2.1 min (bands at 35 k-points) on 16 vCPUs (Intel Xeon).", "r²SCAN+rVV10 single point with density of states (22 atoms, 36 k-points, 288-point k-mesh for the density of states, spin-polarised): 55 s on 16 vCPUs (Intel Xeon).", "r²SCAN+rVV10+SOC single point with density of states (22 atoms, 36 k-points, 288-point k-mesh for the density of states): 60 s on 16 vCPUs (AMD EPYC).", "Together these used 4.6 vCPU-hours."]}}